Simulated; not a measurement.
{"property": "formation energy and charge levels of a defect in a 2D semiconductor or insulator", "host": "monolayer phosphorene (black phosphorus)", "formula": "P", "defect": "Cl on a site of P beside a vacancy on a site of P in the same plane of atoms", "symbol": "Cl_P–v_P", "series": ["Atoms on a site of P, beside a vacancy on a site of P in the same plane of atoms, in monolayer phosphorene, with what is put in changing", "Monolayers with Cl on the site of an atom beside a vacancy on the site of an atom in the same plane of atoms, with the host changing"], "method": "Plane-wave PAW DFT in our DFT code, on a free-standing monolayer that repeats only in its plane, with no symmetry and no vibrations. r²SCAN+rVV10 made 73 rough relaxations in a cell of 48 sites at one k-point, from different sites, remade bonds, random moves and net spins, and from the lowest neutral shapes among 120 relaxations in a learned potential. The search had no starts from the learned potential PET-MAD. In 3,051 other cases its starts gave a neutral form over 0.1 eV (4% of a typical gap) below the other first starts' in 1.0%, and such a form of another defect in 2.4%. That test covered only neutral states. r²SCAN+rVV10 relaxed the lowest few at each charge in the main cell of 144 sites at Γ, and HSE06, which has no dispersion here, relaxed the lowest few of those, and each charge's shape at the next. r²SCAN+rVV10 also tried HSE06's lowest. rev-vdW-DF2 relaxed only r²SCAN+rVV10's lowest, or failing that HSE06's. Each of these three functionals has its own lattice, which is held. Forces were brought under 0.025 eV/Å. The charges from −2 to +2 were tried. The screened hybrid is a single point on HSE06's structure. It is r²SCAN with a share of exact exchange that follows the sheet's calculated screening, from 7% at short range to 100% at long range. Spin–orbit coupling is only in the values that name it, which are single points with any moment along the normal. Each listed charge's lowest state in the main cell was tested by our DFT code's search for lower electronic states. A charged cell is corrected to a lone defect by our own form of the dielectric-slab correction (after Komsa and others, Phys. Rev. X 4, 031044), with r²SCAN+rVV10's static polarisabilities and the far atoms' potentials.", "lab_check_and_known_error": "This kind missed its lab check for levels, sites and ionisation energies, and passed it for the type of doping. The levels were measured by tunnelling in Mo and W dichalcogenides on substrates, while these sheets are free, and are themselves uncertain by 0.1 to 0.35 eV. With spin–orbit shifts added, HSE06's one-electron levels missed 21 measured depths by 0.30 eV on average (14% of the gap, against a mark of 10%), mostly by being shallower, and ordered 87% of clearly different pairs rightly. Its charge transition levels missed 12 by 0.29 eV (15%), the screened hybrid's by 0.27 (14%), and both ordered only 55% rightly. HSE06 had the measured type of doping in 24 of 26 cases, and the site, shape or spin in 10 of 14, some of them measured on thicker crystals, and two hosts' ionisation energies missed by 3% on average. Before doubtful measurements were set aside those were 25 of 29, 10 of 15 and, for three hosts, 6%. No formation energy was checked against a measurement. In r²SCAN+rVV10, and mostly in Mo and W dichalcogenides, a cell about twice as large moved formation energies and levels by 0.02 eV on average (under 1% of the mean energy or gap), though a shallow carrier's can move by 0.2. In that functional VASP repeated 49 formation energies to 0.02 eV on average (0.7% of their mean size), and 99 levels to under 0.01 eV (0.3% of the gap). In 59 cases from across this kind, a search with three times the starts found an HSE06 state that was over 0.1 eV lower (4% of a typical gap) at 10 of 195 charges, by up to 0.85 eV, though at none in a Mo or W dichalcogenide.", "definitions": "A defect counts as named while its guests stay near their sites and no other atom leaves its own by most of a bond. Other defects of the same atoms, such as swaps, weren't searched in full. Charge transition levels are thermodynamic, between the lowest shapes and spins found at each charge, and include the weakly screened energy of charging a sheet in vacuum. Of the band gaps, only the screened hybrid's and G₀W₀'s have that energy too, so a level just beyond another method's edge (a negative depth) can be inside a free sheet's gap. The screened hybrid's depths can be a few tenths of an eV too large, as its gap is mostly wider than G₀W₀'s and lacks spin–orbit coupling. A substrate or a dielectric would narrow the gap, and make donors and acceptors shallower. A carrier spreads over the cell if its mean weight on the outer half of the atoms is over 60% of that on all. A charge that is only such a carrier isn't counted, and a method that doesn't hold a charge has no value for its levels. A defect that is positive at mid-gap acts as a donor, and one that is negative as an acceptor, while a neutral one may still be a deep trap. There two charges are given where a level lies within 0.1 eV, and a neutral defect's spread carrier counts as given up. The screening length is 2π times the in-plane polarisability. One-electron levels are Kohn–Sham eigenvalues above that method's valence band, aligned by the far atoms with no charge correction. They're among the ten bands on either side of the last filled one, less those that spread over the cell. Without spin or spin–orbit coupling each holds two electrons. HSE06's solid reservoirs have r²SCAN+rVV10's cells, which are scaled to its own minimum unless they hold layers, chains or molecules. In a limit that is rich in one of the host's elements, the monolayer sets the other's, and no further compound is considered. A method in which the monolayer is unstable against its elements has no such limits. Heights count from the bent sheet, and nearest atoms are in Å from the defect's middle, with z along the normal. Moments are Hirshfeld's. A small v is a vacancy.", "notes": ["At the charge +2, r²SCAN+rVV10 didn't hold a further hole at the defect.", "In r²SCAN+rVV10 the level to the charge -2 lies well inside the conduction band, and isn't listed.", "In the screened hybrid the charge +1 is stable over less than 0.15 eV, which is within the method's error."], "host_values": {"lattice_constants_Å": {"HSE06": [3.284, 4.583], "r²SCAN+rVV10": [3.288, 4.587], "rev-vdW-DF2": [3.309, 4.541]}, "bonds_in_HSE06_Å": {"P–P": [2.2, 2.23]}, "band_gap_eV": {"HSE06": 1.6, "screened hybrid": 2.15, "r²SCAN+rVV10": 1.03, "rev-vdW-DF2": 0.78, "r²SCAN+rVV10 with spin–orbit coupling": 1.03, "G₀W₀ from r²SCAN, on HSE06's structure": 2.18}, "valence_band_from_the_vacuum_eV": {"HSE06": -5.46, "screened hybrid": -5.76, "r²SCAN+rVV10": -5.2, "rev-vdW-DF2": -5.16, "r²SCAN+rVV10 with spin–orbit coupling": -5.2}, "static_screening_length_in_r²SCAN+rVV10_Å": 32.4}, "formation_energy_when_neutral_eV": {"from Cl₂ gas and black P": {"HSE06": 0.81, "r²SCAN+rVV10": 0.46, "rev-vdW-DF2": 0.35}, "with P from the monolayer itself": {"HSE06": 0.83, "r²SCAN+rVV10": 0.64, "rev-vdW-DF2": 0.56}}, "energy_to_part_it_into_its_two_neutral_defects_eV": {"HSE06": 1.55, "r²SCAN+rVV10": 1.61, "rev-vdW-DF2": 1.4}, "charge_with_the_Fermi_level_at_mid_gap": {"HSE06": "0", "screened hybrid": "0", "r²SCAN+rVV10": "0", "rev-vdW-DF2": "0"}, "charges_stable_within_the_gap": {"HSE06": [0, -1], "screened hybrid": [1, 0, -1]}, "charge_transition_levels": [{"transition": "(+1/0)", "from_the_vacuum_eV": {"HSE06": -5.7, "screened hybrid": -5.68, "r²SCAN+rVV10": -5.52, "rev-vdW-DF2": -5.42, "r²SCAN+rVV10 with spin–orbit coupling": -5.52}, "above_the_valence_band_eV": {"HSE06": -0.24, "screened hybrid": 0.07, "r²SCAN+rVV10": -0.32, "rev-vdW-DF2": -0.26, "r²SCAN+rVV10 with spin–orbit coupling": -0.32}, "below_the_conduction_band_eV": {"HSE06": 1.84, "screened hybrid": 2.08, "r²SCAN+rVV10": 1.35, "rev-vdW-DF2": 1.04, "r²SCAN+rVV10 with spin–orbit coupling": 1.35}}, {"transition": "(0/-1)", "from_the_vacuum_eV": {"HSE06": -4.16, "screened hybrid": -4.18, "r²SCAN+rVV10": -4.2, "rev-vdW-DF2": -4.33, "r²SCAN+rVV10 with spin–orbit coupling": -4.2}, "above_the_valence_band_eV": {"HSE06": 1.3, "screened hybrid": 1.58, "r²SCAN+rVV10": 0.99, "rev-vdW-DF2": 0.83, "r²SCAN+rVV10 with spin–orbit coupling": 0.99}, "below_the_conduction_band_eV": {"HSE06": 0.3, "screened hybrid": 0.57, "r²SCAN+rVV10": 0.04, "rev-vdW-DF2": -0.04, "r²SCAN+rVV10 with spin–orbit coupling": 0.04}}], "agreement_of_the_methods": "HSE06, r²SCAN+rVV10 and rev-vdW-DF2 agree on the sign of the formation energy from the elements, and span 0.46 eV, or 57% of the largest. HSE06, screened hybrid, r²SCAN+rVV10 and rev-vdW-DF2 agree on its charge at mid-gap. From the vacuum, the 4 functionals' (+1/0) levels span 0.28 eV, or 18% of HSE06's gap. From the vacuum, the 4 functionals' (0/-1) levels span 0.17 eV, or 11% of HSE06's gap.", "states": [{"charge": 1, "method": "HSE06", "net_spin_μB": 0, "structure": "One Cl lies 0.78 Å outwards and 0.38 Å sideways from a site of P, with 1 P at 2.07 Å. From it, that site's other neighbours are 1 P at 3.68 Å. A site of P is empty, and around it P–P is 2.33 Å, against 3.50 Å in the perfect sheet. The two sites are 2.20 Å apart, in one plane of atoms. Of the host's atoms, these have drawn together: P–P from 3.50 to 2.33 Å. The sheet bends by 0.4 Å across the cell.", "Bader_charges_e": ["Cl -0.58"], "one_electron_levels_in_the_gap_eV": {"HSE06": ["0.36: empty, 99% on P"], "r²SCAN+rVV10 with spin–orbit coupling": ["0.13 (×2): empty"]}, "charge_correction_eV": 0.58, "nearest_atoms": ["Cl -0.93 -0.58 1.99", "P 2.18 -0.33 0.53", "P -2.60 0.59 1.62", "P 1.20 1.16 -0.96", "P -0.81 -2.05 -1.39", "P -0.55 2.49 -0.66", "P -2.24 1.10 -0.53", "P 4.12 0.73 0.74", "P -4.11 -0.99 1.31"]}, {"charge": 0, "method": "HSE06", "net_spin_μB": 1, "structure": "One Cl lies 0.87 Å outwards and 0.44 Å sideways from a site of P, with 1 P at 2.06 Å. From it, that site's other neighbours are 1 P at 3.66 Å. A site of P is empty, and around it P–P is 2.33 Å, against 3.50 Å in the perfect sheet. The two sites are 2.20 Å apart, in one plane of atoms. Of the host's atoms, these have drawn together: P–P from 3.50 to 2.33 Å. The sheet bends by 0.4 Å across the cell.", "largest_moments_μB": ["P 0.49", "P 0.10", "P 0.10", "P 0.05"], "Bader_charges_e": ["Cl -0.58"], "one_electron_levels_in_the_gap_eV": {"HSE06": ["1.10: down, empty, 98% on P"], "r²SCAN+rVV10 with spin–orbit coupling": ["0.64: empty"]}, "nearest_atoms": ["Cl -0.93 -0.54 1.95", "P 2.16 -0.37 0.39", "P -2.62 0.57 1.52", "P 1.20 1.17 -1.06", "P -0.77 -1.92 -1.44", "P -0.55 2.50 -0.71", "P -2.25 1.11 -0.62", "P 4.10 0.67 0.65", "P -4.10 -1.03 1.19", "P -0.60 3.59 1.23"]}, {"charge": -1, "method": "HSE06", "net_spin_μB": 0, "structure": "One Cl lies 1.13 Å outwards and 0.61 Å sideways from a site of P, with 1 P at 2.05 Å. From it, that site's other neighbours are 1 P at 3.67 Å. A site of P is empty, and around it P–P is 2.32 Å, against 3.50 Å in the perfect sheet. The two sites are 2.20 Å apart, in one plane of atoms. Of the host's atoms, these have drawn together: P–P from 3.50 to 2.32 Å. The sheet bends by 0.4 Å across the cell.", "Bader_charges_e": ["Cl -0.59"], "one_electron_levels_in_the_gap_eV": {"HSE06": ["0.77: filled, 98% on P"], "r²SCAN+rVV10 with spin–orbit coupling": ["0.64 (×2): filled"]}, "charge_correction_eV": 0.62, "nearest_atoms": ["Cl -0.74 -0.13 2.25", "P 2.37 -0.16 0.36", "P -2.41 0.86 1.59", "P 1.44 1.43 -1.05", "P -0.46 -1.46 -1.17", "P -0.31 2.74 -0.67", "P -1.99 1.33 -0.55", "P 4.32 0.89 0.66", "P -3.84 -0.78 1.21", "P -0.35 3.82 1.28"]}], "lowest_neutral_shapes_of_the_search": [{"method": "r²SCAN+rVV10, roughly, in the small cell", "above_the_lowest_eV": 0.0, "net_spin_μB": 1, "structure": "One Cl lies 0.83 Å outwards and 0.45 Å sideways from a site of P, with 1 P at 2.07 Å. From it, that site's other neighbours are 1 P at 3.61 Å. A site of P is empty, and around it P–P is 2.34 Å, against 3.51 Å in the perfect sheet. The two sites are 2.20 Å apart, in one plane of atoms. Of the host's atoms, these have drawn together: P–P from 3.51 to 2.34 Å. The sheet bends by 0.3 Å across the cell."}, {"method": "r²SCAN+rVV10, roughly, in the small cell", "above_the_lowest_eV": 0.54, "net_spin_μB": 1, "structure": "One Cl lies 0.06 Å outwards and 0.48 Å sideways from a site of P, with 1 P at 2.12 Å. From it, that site's other neighbours are 1 P at 2.99 Å. A site of P is empty, and around it P–P is 2.36 Å, against 3.51 Å in the perfect sheet. The two sites are 2.20 Å apart, in one plane of atoms. Of the host's atoms, these have drawn together: P–P from 3.51 to 2.36 Å. The sheet bends by 0.3 Å across the cell."}, {"method": "r²SCAN+rVV10, roughly, in the small cell", "above_the_lowest_eV": 0.88, "net_spin_μB": 1, "structure": "One P lies 1.00 Å inwards and 0.20 Å sideways from a site of P, with 3 P at 2.26 (×2) and 2.37 Å. One P lies 0.16 Å outwards and 1.33 Å sideways from a site of P, with 3 P at 2.21, 2.27 and 2.37 Å. From it, that site's other neighbours are 1 P at 3.22 Å. One Cl lies 0.71 Å outwards and 0.28 Å sideways from a site of P, with 1 P at 2.08 Å. From it, that site's other neighbours are 1 P at 3.49 Å. A site of P is empty. Around a taken site of P, P–P has closed from 3.51 to 3.08 Å. Of the host's atoms, these have drawn together: P–P from 3.51 to 2.25 Å. The sheet bends by 0.2 Å across the cell."}], "run_times": ["r²SCAN+rVV10 single point in our DFT code (48 atoms): 12 s on 4 vCPUs (AMD EPYC).", "r²SCAN+rVV10 rough relaxations of the search, up to eight in turn, in our DFT code, 15 runs (47 atoms): 41 to 2,916 s each on 4 vCPUs (AMD EPYC 9755).", "relaxations with a learned potential, and not DFT (47 atoms): 3 s on one shared H100.", "r²SCAN+rVV10 single point in our DFT code, 5 runs (143 to 144 atoms): 32 to 100 s each on 16 vCPUs (AMD EPYC, AMD EPYC 9755, Intel Xeon 6975P-C).", "r²SCAN+rVV10 relaxation in our DFT code, 9 runs (143 atoms): 187 to 557 s each on 16 vCPUs (AMD EPYC 9755, Intel Xeon 6975P-C).", "HSE06 single point in our DFT code (144 atoms): 13 s on one H200.", "HSE06 relaxation in our DFT code, 6 runs (143 atoms): 14 to 38 s each on one H100.", "HSE06 search for a lower electronic state in our DFT code, 3 runs (143 atoms): 25 to 32 s each on one H100.", "r²SCAN+rVV10 search for a lower electronic state in our DFT code, 3 runs (143 atoms): 211 to 588 s each on 16 vCPUs (AMD EPYC 9755, Intel Xeon 6975P-C, Intel Xeon Platinum 8488C).", "screened hybrid single point in our DFT code (144 atoms): 35 s on one H200.", "screened hybrid single point with a search for a lower electronic state in our DFT code, 3 runs (143 atoms): 40 to 87 s each on one H100.", "rev-vdW-DF2 single point in our DFT code (144 atoms): 20 s on 16 vCPUs (AMD EPYC).", "rev-vdW-DF2 relaxation with a search for a lower electronic state in our DFT code, 3 runs (143 atoms): 143 to 407 s each on 16 vCPUs (AMD EPYC 9755, Intel Xeon 6975P-C).", "r²SCAN+rVV10 spin–orbit single point in our DFT code (144 atoms): 10 s on one H100.", "r²SCAN+rVV10 spin–orbit single point with a search for a lower electronic state in our DFT code, 3 runs (143 atoms): 11 to 24 s each on one H100."]}